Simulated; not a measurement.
{"material": "amorphous SiO₂/largely crystalline HfO₂ with an oxide layer of 50% La and 50% Lu, at 10.9×10¹⁴ cations/cm²", "family": "thinner and thicker dipole layers between amorphous silica and largely crystalline hafnia", "design": {"dopant": "La", "codopant": "Lu", "share": 50, "cations": 12}, "added_cations_1e14_per_cm2": {"La": 5.44, "Lu": 5.44}, "method": "Learned potentials made this structure. NEP89 quenched the two films, and PET-MAD relaxed them, and then, with every mass set to 25 u, melted the middle of the stack at 5000 K, held it at 3200 K for 4.5 ps, cooled it to 1400 K in 9 ps and then to 100 K, and relaxed it. r²SCAN at 500 eV (PAW, Γ point, dipole correction) then relaxed it for up to 12 steps, towards 0.12 eV/Å. Atoms tagged 0 stayed where the potentials put them, and those tagged 2 moved as one body. The undoped stacks' and crystalline oxides' values were calculated beforehand in the DFT code, with the same PAW files. A threshold shift is the vacuum step of a blank, which is the same stack with a layer of HfO₂, less this stack's. The blank's layer has as many cations as this one. What HSE06 adds to the blank is taken from a blank with eight. No cell was tested for whether bonds still join the silica to the hafnia.", "check_against_measurements": "At this dose the method failed its check. With La, Al and Y, mean shifts from the blank were 0.37 V off, where predicting no shift gives 0.29, though the three came out in the measured order. From the stack with no layer, which wasn't the check's zero, they were 0.20 V off. The measured values were interpolated or scaled from other doses, and the other elements and quantities are unchecked at this one. Measured with La alone, in other stacks: −55 mV for each 10¹⁴/cm² (Suarez-Segovia et al., IEEE Electron Device Letters), and −0.35 V from a cap of unknown dose (Sato et al., VLSI Symposium 2008). No measured shift was compared for Lu.", "limits": "There is no silicon channel, gate metal or fixed charge, and the layer was put at the interface by hand. The potentials have no explicit long-range electrostatics. PET-MAD's energies favour large dipoles more than r²SCAN's do, so it probably exaggerates differences between layers. The slab's free faces can set its gap. The melt's height is fixed by an assumed volume for each oxide, which the added thickness mostly repeats.", "note": "This is one small glass. Its step scatters from glass to glass by 0.6 to 1.2 V, depending on the layer, so only the mean of many is a prediction. A state's shares are as the DFT code divides it among the atoms, and another division would give other shares.", "zero_of_the_shifts": "The blank only adds HfO₂ to HfO₂, which should shift nothing, yet its vacuum step lies 0.41 ± 0.05 V from that of the stack with no layer, for an unknown cause. So the zero of these shifts is unsure by about that much, and those from the blank were mostly more negative than the measured ones.", "threshold_shift_of_all_cells_V": {"mean": -0.626, "standard_error": 0.07, "cells": 127, "mean_from_the_stack_with_no_layer": -0.213}, "r2SCAN": {"vacuum_step_hafnia_less_silica_eV": -1.418, "slab_gap_eV": 3.822, "highest_filled_state_shares": {"Si": 0.03, "O": 0.91, "Hf": 0.0, "Lu": 0.03, "La": 0.03}, "lowest_empty_state_shares": {"Si": 0.42, "O": 0.52, "Hf": 0.0, "Lu": 0.05, "La": 0.01}, "threshold_shift_V": -0.24, "largest_force_left_eV_per_angstrom": 0.088, "dopants": {"La": {"effective_coordination_number": 4.68, "oxygen_bond_angstrom": 2.385, "share_of_its_oxygens_on_Si": 0.36, "share_of_its_oxygens_on_Hf": 0.56}, "Lu": {"effective_coordination_number": 5.47, "oxygen_bond_angstrom": 2.203, "share_of_its_oxygens_on_Si": 0.35, "share_of_its_oxygens_on_Hf": 0.61}}, "Si_O_Si_bridges": 41, "oxygens_on_one_Si": 14, "O_O_bonds": 0}, "structure_from_the_learned_potentials": {"cell_angstrom": [10.5, 10.5, 31.0], "elements": "Si O Si Si Si O O O O Si O O Si O O O O O Si O O Si O O Si Si O Si O Si O O O O Si O O Si O Si O O O Si Si O Si Si Si O Si O O O Si O O O O O O O O Si O O O O O Si O O Hf O Hf O O O O O O Hf O O O Hf Hf O Hf O O Hf Hf Hf O O Hf O Hf O O Hf Hf Hf O Hf O O O Hf O O Hf Hf Hf O O O O O O Hf O O Hf O O O O O O O O O O Hf O O Hf Hf O O O O O O O O Lu O O O La Lu O O O La La O La Lu La Lu Lu Lu O O O O O O La O", "tags": "000010011100010000011100110110011101101110000110110000111001101111001000221212122212212122222111211121122122221122122121122111222221111112111111111111111111111111111111111111", "positions_angstrom": [[8.664, 9.329, 6.429], [10.185, 8.838, 6.368], [7.684, 6.596, 6.282], [7.259, 2.282, 8.708], [9.341, 2.385, 13.075], [2.057, 10.131, 6.35], [5.978, 1.662, 7.914], [3.596, 6.174, 12.586], [8.618, 10.316, 15.923], [2.721, 2.314, 9.381], [9.453, 3.037, 5.435], [3.985, 9.291, 7.825], [4.941, 5.082, 6.455], [9.986, 10.198, 10.08], [10.035, 4.465, 7.684], [1.264, 8.725, 8.414], [8.048, 9.364, 7.949], [1.68, 3.224, 8.481], [7.469, 8.053, 8.749], [7.623, 8.309, 14.085], [3.812, 7.429, 10.105], [10.216, 3.691, 18.333], [6.226, 5.941, 5.939], [8.746, 0.332, 5.819], [5.214, 4.325, 9.385], [4.578, 6.614, 11.347], [8.416, 2.32, 7.593], [8.663, 0.382, 10.826], [4.064, 3.222, 9.532], [5.539, 1.998, 6.368], [4.389, 0.881, 6.098], [1.882, 8.059, 12.962], [3.711, 5.791, 17.287], [8.011, 1.472, 9.879], [3.386, 0.126, 7.14], [1.954, 6.138, 14.808], [0.299, 4.942, 10.076], [2.026, 5.938, 6.303], [2.205, 1.815, 10.82], [5.676, 0.025, 11.36], [6.716, 3.696, 9.272], [6.88, 1.986, 5.446], [7.811, 8.13, 5.681], [4.512, 8.522, 9.126], [0.859, 4.606, 8.598], [7.362, 9.906, 11.269], [2.85, 6.992, 13.776], [1.22, 8.806, 6.792], [9.872, 5.046, 11.414], [5.192, 5.269, 10.705], [9.922, 4.499, 6.055], [8.8, 5.603, 5.66], [1.813, 5.718, 7.904], [5.887, 7.891, 8.608], [0.577, 7.512, 12.203], [8.7, 4.153, 18.682], [9.316, 0.981, 12.191], [4.932, 5.23, 8.059], [3.539, 5.602, 5.837], [8.502, 5.841, 11.406], [8.022, 2.495, 13.98], [0.9, 5.006, 5.539], [4.96, 9.769, 10.118], [10.457, 8.722, 9.57], [8.772, 8.051, 9.84], [0.181, 2.297, 13.989], [4.967, 3.49, 6.144], [1.839, 7.519, 6.05], [9.854, 8.444, 12.72], [8.409, 1.913, 6.022], [7.998, 6.759, 7.897], [3.024, 1.074, 8.383], [6.294, 5.222, 24.039], [7.405, 3.472, 23.748], [10.148, 0.012, 21.393], [10.127, 10.469, 23.551], [9.225, 4.683, 15.889], [7.736, 1.723, 25.562], [5.999, 10.379, 19.8], [4.927, 1.719, 25.514], [10.126, 3.465, 23.547], [3.629, 10.469, 25.138], [8.784, 1.872, 21.352], [2.157, 10.468, 23.746], [7.407, 10.474, 23.749], [4.864, 7.258, 17.883], [1.042, 1.719, 24.028], [5.731, 7.41, 19.782], [1.044, 8.719, 24.03], [2.485, 8.72, 25.56], [2.484, 1.722, 25.554], [8.882, 3.469, 25.136], [1.044, 5.218, 24.029], [10.001, 3.368, 21.549], [0.961, 10.317, 19.843], [3.672, 7.949, 14.77], [6.294, 8.723, 24.037], [8.779, 10.462, 19.781], [9.785, 6.976, 21.454], [5.624, 5.322, 21.738], [4.878, 10.472, 23.555], [1.843, 8.47, 19.783], [1.778, 5.123, 19.933], [8.881, 10.471, 25.137], [7.738, 5.22, 25.565], [9.53, 8.96, 14.723], [10.179, 1.72, 25.507], [4.928, 5.221, 25.513], [2.156, 6.969, 23.747], [6.291, 1.722, 24.038], [10.068, 7.398, 15.698], [3.042, 6.651, 20.364], [3.63, 6.968, 25.139], [3.627, 3.469, 25.138], [7.441, 8.837, 20.119], [10.124, 6.968, 23.547], [4.928, 8.719, 25.51], [9.635, 3.568, 12.012], [2.485, 5.219, 25.559], [5.692, 8.476, 16.569], [3.43, 4.04, 19.929], [8.884, 6.97, 25.138], [7.738, 8.726, 25.564], [0.733, 1.704, 21.995], [4.682, 3.28, 21.351], [8.791, 8.775, 21.646], [4.876, 6.97, 23.554], [10.18, 5.217, 25.504], [4.876, 3.469, 23.555], [2.157, 3.471, 23.742], [10.18, 8.714, 25.506], [5.896, 0.273, 15.26], [0.799, 8.635, 21.837], [0.978, 5.068, 21.818], [8.81, 5.067, 21.507], [4.62, 7.241, 21.455], [3.51, 9.01, 21.07], [7.406, 6.973, 23.754], [4.734, 0.059, 21.434], [6.882, 10.203, 16.906], [0.838, 9.712, 15.354], [6.043, 8.742, 21.921], [6.072, 1.722, 21.894], [7.86, 8.792, 18.058], [5.797, 1.602, 11.447], [10.248, 2.493, 17.24], [4.927, 10.144, 12.757], [0.557, 8.436, 17.994], [8.038, 2.945, 16.111], [0.359, 5.921, 12.454], [6.021, 3.369, 15.791], [0.729, 4.926, 17.889], [1.952, 0.973, 12.911], [5.555, 8.856, 14.339], [6.02, 3.384, 19.805], [8.374, 7.002, 19.893], [0.731, 7.814, 10.632], [4.865, 3.9, 17.625], [5.457, 2.096, 13.782], [3.612, 1.622, 21.173], [8.936, 6.581, 17.528], [7.108, 5.276, 20.064], [10.213, 0.026, 17.822], [7.828, 7.699, 12.031], [1.766, 7.996, 16.312], [7.274, 1.626, 19.921], [5.723, 7.513, 12.037], [7.289, 1.502, 17.716], [0.539, 6.826, 19.895], [3.162, 2.224, 14.073], [0.483, 3.344, 19.743], [3.146, 8.391, 18.141], [0.798, 4.204, 15.343], [6.371, 5.679, 17.974]]}, "structure_after_r2SCAN": {"cell_angstrom": [10.5, 10.5, 31.0], "elements": "Si O Si Si Si O O O O Si O O Si O O O O O Si O O Si O O Si Si O Si O Si O O O O Si O O Si O Si O O O Si Si O Si Si Si O Si O O O Si O O O O O O O O Si O O O O O Si O O Hf O Hf O O O O O O Hf O O O Hf Hf O Hf O O Hf Hf Hf O O Hf O Hf O O Hf Hf Hf O Hf O O O Hf O O Hf Hf Hf O O O O O O Hf O O Hf O O O O O O O O O O Hf O O Hf Hf O O O O O O O O Lu O O O La Lu O O O La La O La Lu La Lu Lu Lu O O O O O O La O", "tags": "000010011100010000011100110110011101101110000110110000111001101111001000221212122212212122222111211121122122221122122121122111222221111112111111111111111111111111111111111111", "positions_angstrom": [[8.664, 9.329, 6.429], [10.185, 8.838, 6.368], [7.684, 6.596, 6.282], [7.259, 2.282, 8.708], [9.522, 2.273, 12.993], [2.057, 10.131, 6.35], [5.978, 1.662, 7.914], [3.756, 6.101, 12.549], [8.887, 10.369, 15.818], [2.725, 2.314, 9.388], [9.453, 3.037, 5.435], [3.985, 9.291, 7.825], [4.941, 5.082, 6.455], [9.992, 10.142, 10.014], [10.035, 4.465, 7.684], [1.264, 8.725, 8.414], [8.048, 9.364, 7.949], [1.68, 3.224, 8.481], [7.469, 8.053, 8.749], [7.814, 8.389, 14.021], [3.842, 7.428, 10.123], [10.548, 3.677, 18.138], [6.226, 5.941, 5.939], [8.746, 0.332, 5.819], [5.231, 4.319, 9.37], [4.691, 6.624, 11.312], [8.416, 2.32, 7.593], [8.692, 0.347, 10.764], [4.069, 3.236, 9.549], [5.539, 1.998, 6.368], [4.389, 0.881, 6.098], [2.043, 7.988, 12.812], [4.0, 5.739, 17.186], [8.052, 1.471, 9.853], [3.386, 0.126, 7.14], [2.144, 6.154, 14.751], [0.328, 4.941, 10.071], [2.026, 5.938, 6.303], [2.25, 1.787, 10.826], [5.714, 0.04, 11.312], [6.734, 3.702, 9.248], [6.88, 1.986, 5.446], [7.811, 8.13, 5.681], [4.512, 8.522, 9.126], [0.859, 4.606, 8.598], [7.378, 9.883, 11.203], [3.013, 6.98, 13.684], [1.22, 8.806, 6.792], [9.954, 4.994, 11.434], [5.305, 5.298, 10.654], [9.922, 4.499, 6.055], [8.8, 5.603, 5.66], [1.813, 5.718, 7.904], [5.887, 7.891, 8.608], [0.704, 7.428, 12.122], [9.012, 4.108, 18.461], [9.375, 0.879, 12.134], [4.932, 5.23, 8.059], [3.539, 5.602, 5.837], [8.593, 5.798, 11.491], [8.237, 2.413, 13.936], [0.9, 5.006, 5.539], [4.958, 9.782, 10.101], [10.459, 8.661, 9.549], [8.782, 8.005, 9.83], [0.394, 2.166, 13.844], [4.967, 3.49, 6.144], [1.839, 7.519, 6.05], [10.009, 8.4, 12.617], [8.409, 1.913, 6.022], [7.998, 6.759, 7.897], [3.024, 1.074, 8.383], [6.629, 5.158, 23.859], [7.74, 3.408, 23.568], [10.478, -0.032, 21.216], [10.462, 10.405, 23.371], [9.544, 4.645, 15.688], [8.071, 1.658, 25.382], [6.309, 10.316, 19.601], [5.262, 1.655, 25.334], [10.461, 3.4, 23.366], [3.964, 10.405, 24.957], [9.14, 1.832, 21.159], [2.492, 10.404, 23.565], [7.742, 10.41, 23.569], [5.16, 7.214, 17.744], [1.377, 1.655, 23.848], [6.056, 7.353, 19.621], [1.379, 8.655, 23.85], [2.82, 8.656, 25.38], [2.819, 1.658, 25.373], [9.216, 3.405, 24.955], [1.378, 5.154, 23.848], [10.364, 3.317, 21.369], [1.298, 10.305, 19.693], [3.835, 7.981, 14.631], [6.629, 8.659, 23.857], [9.094, 10.4, 19.615], [10.128, 6.923, 21.269], [5.968, 5.262, 21.575], [5.213, 10.408, 23.374], [2.161, 8.445, 19.615], [2.112, 5.096, 19.729], [9.216, 10.407, 24.957], [8.073, 5.156, 25.384], [9.76, 9.037, 14.58], [10.514, 1.656, 25.327], [5.263, 5.156, 25.333], [2.491, 6.905, 23.566], [6.626, 1.658, 23.858], [10.285, 7.495, 15.566], [3.383, 6.607, 20.177], [3.965, 6.904, 24.958], [3.962, 3.405, 24.957], [7.768, 8.769, 19.952], [10.459, 6.904, 23.367], [5.262, 8.655, 25.33], [9.741, 3.49, 11.957], [2.82, 5.155, 25.379], [5.932, 8.454, 16.422], [3.754, 3.995, 19.796], [9.218, 6.905, 24.958], [8.072, 8.661, 25.384], [1.078, 1.649, 21.819], [5.009, 3.22, 21.188], [9.127, 8.715, 21.477], [5.211, 6.905, 23.374], [10.514, 5.153, 25.323], [5.211, 3.405, 23.375], [2.492, 3.407, 23.562], [10.514, 8.65, 25.326], [6.125, 0.285, 15.179], [1.136, 8.575, 21.66], [1.332, 5.009, 21.631], [9.157, 5.003, 21.315], [4.945, 7.187, 21.28], [3.844, 8.955, 20.909], [7.741, 6.909, 23.574], [5.066, -0.006, 21.251], [7.146, 10.182, 16.789], [1.118, 9.74, 15.144], [6.383, 8.686, 21.743], [6.411, 1.656, 21.718], [8.126, 8.733, 17.88], [5.877, 1.613, 11.381], [10.578, 2.464, 17.06], [4.954, 10.201, 12.721], [0.869, 8.467, 17.867], [8.325, 2.925, 16.018], [0.494, 5.844, 12.446], [6.302, 3.37, 15.668], [1.055, 4.904, 17.692], [2.253, 0.855, 12.95], [5.732, 8.884, 14.255], [6.34, 3.332, 19.639], [8.71, 6.953, 19.719], [0.758, 7.698, 10.543], [5.168, 3.861, 17.519], [5.67, 2.14, 13.736], [3.959, 1.559, 20.978], [9.168, 6.524, 17.312], [7.445, 5.218, 19.9], [10.509, 0.034, 17.677], [7.943, 7.685, 12.006], [2.012, 8.008, 16.165], [7.588, 1.567, 19.767], [5.824, 7.544, 11.999], [7.55, 1.488, 17.584], [0.88, 6.785, 19.714], [3.359, 2.272, 14.101], [0.809, 3.312, 19.544], [3.452, 8.367, 17.979], [1.112, 4.108, 15.138], [6.701, 5.664, 17.805]]}, "run_times": ["melt and quench of 2 cells with the learned potential PET-MAD, 64 runs (174 atoms): 2,757 to 5,370 s each on 4 vCPUs (AMD EPYC, Intel Xeon).", "r²SCAN relaxation, 128 runs (174 atoms): 119 to 1,285 s each on 16 vCPUs (AMD EPYC, Intel Xeon).", "HSE06 single point, 3 runs (174 atoms): 583 to 1,109 s each on 16 vCPUs (AMD EPYC, Intel Xeon)."]}